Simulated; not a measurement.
{"formula": "Co3Ir", "space_group": "Cmmm", "property": "optical response and colour of a metal", "method": {"name": "r²SCAN", "program": "dft", "known_error": "In our tests on 21 metals, its reflectance near 633 nm missed the measured one by 4 percentage points in the median, but by 19 to 28 in copper, TiN and AuAl₂, and in an earlier test by 38 in VN."}, "notes": ["The spectrum is that of independent particles, without local fields or spin–orbit coupling. The free electrons' damping isn't calculated, but taken as 0.1 eV. The transitions between bands are smeared by 0.1 eV, and their lifetimes, which would smooth peaks and dips, are left out.", "A reflectance is a flat surface's at normal incidence, and the colour is that of its mirror reflection in daylight. They and ε are means over polarisations. The film is free-standing and has that mean ε, and the sunlight is AM1.5G. The sphere is far smaller than the wavelength, and a value for a range is a mean over photon energy. The dip is the lowest clear local minimum from 390 to 750 nm, and its place is only rough.", "These are the figures of the magnetic order that is given, and can change much with that order. The plasma energy and colour can be far off if the moments are false.", "The lowest plasmon is taken as the first energy at which ε₁ rises through zero with an ε₂ under 2, or under 5 if that zero is sharp.", "The remaining notes are on the crystal's structure and ground state.", "r²SCAN puts the magnetic metals Cr, Fe and Co too low in energy beside many of their compounds, so one that has been made can seem unstable, most of all where that element is among its competing phases.", "The magnetic orders were compared without spin–orbit coupling, which is strong on Ir, and can change which is lowest.", "r²SCAN can give a metal moments that are too large, or that the real one lacks, and can choose the wrong order."], "caution": "The crystal's structure or ground state is in some doubt; see the notes after the results.", "structure": {"cell": {"a": 5.147, "b": 7.13, "c": 2.63}, "sites": [["Co", "2a", 0, 0, 0], ["Co", "4f", 0.25, 0.25, 0.5], ["Ir", "2b", 0.5, 0, 0]], "relaxed_in": "r²SCAN", "starting_structure": "a calculated one from the Alexandria database"}, "values": {"unscreened_plasma_energy_of_free_electrons_eV": 6.51, "least_unscreened_plasma_energy_over_polarisations_eV": 6.26, "polarisation_of_plasmon_and_onset": "none, as they are those of the mean ε", "lowest_plasmon_eV": null, "interband_onset_eV": null, "reflectance_percent": {"450 nm": 58, "550 nm": 63, "633 nm": 64, "650 nm": 64}, "permittivity_at_633_nm": {"ε1": -7.6, "ε2": 26}, "dip_in_reflectance": {"wavelength_nm": 460, "reflectance_percent": 58}, "interband_ε2": {"0.5 eV": 76, "0.75 eV": 48, "1 eV": 37, "1.25 eV": 33, "1.5 eV": 29, "2 eV": 25, "3 eV": 20, "5 eV": 5.7}, "plasmonic_quality_−ε1/ε2_at_633_nm": 0.29, "colour_CIELAB": {"L*": 83, "a*": 0, "b*": 4, "C*": 4}, "sunlight_absorbed_by_an_opaque_piece_percent": 31, "daylight_through_a_10_nm_film_percent": 18, "width_of_hyperbolic_range_eV": 0.0, "absorption_of_a_small_sphere_in_water_um2_per_um3": {"400 to 700 nm": 12, "700 to 1350 nm": 3.8}, "mean_interband_ε2_from_800_to_2500_nm": 41}, "ground_state": {"method": "r²SCAN", "program": "dft", "energy_above_hull_meV_per_atom": 39, "magnetic_order": "ferromagnetic"}, "notes_on_the_results": {"notes": ["The free electrons' plasma energy is 6.51 eV (6.3 along a, 6.3 along b and 6.9 along c). The mean ε₁ first rises through zero at 10.97 eV, but with an ε₂ of 2.4 that is too damped to count as a plasmon. With such a loss a zero counts only if its width is under a fifth of its energy, and this one's width is 9.17 eV. The mean ε has no plasmon up to 24 eV.", "The mean ε₂ of the transitions between bands is already over 1 at 0.3 eV, the lowest energy that is looked at, so no onset is given.", "At 633 nm, depending on the polarisation, it reflects 65% along a, 64% along b and 62% along c, a contrast of 3 points.", "The absorption of a small sphere of it in water has no strong, clear peak between 0.5 and 5 eV, but rises to 90 μm² per μm³ by 5 eV. The sphere's plasmon needs ε₁ near −3.5 and a small ε₂.", "The remaining notes are on the crystal's structure and ground state.", "Another structure of this formula, one built by analogy with a form of Mn₃Ir, in space group P6_3/mmc, lies 23 meV per atom below the crystal."]}, "run_times": {"this_property": ["r²SCAN single point with independent-particle optics (4 atoms, 4,394 k-points, 76 bands, k·p interpolation between the k-points, spin-polarised): 75 s on 16 vCPUs (AMD EPYC)."]}}